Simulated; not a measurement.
{"fragment": "CH2NH", "formula": "CH3N", "face": "NbSi₂(10-12)", "about": "Part of a network of reactions for the thermal atomic layer deposition of NbSi2 on itself. The slab was cut from the crystal at rev-vdW-DF2's lattice (a = 4.810, c = 6.607 Å), and is 7.6 Å thick, with its lowest 52% of atoms held and Si outermost. In rev-vdW-DF2 it had the lowest surface energy, by only 1 to 3%, of 24 endings of 6 low-index faces that aren't polar, each in its smallest cell, at chemical potentials midway between those of the film's equilibria with its two neighbouring solids. In rev-vdW-DF2's tests of this slab with Cl, CO and an adatom, a finer k-mesh than the energies' moved an energy of adsorption by up to 0.006 eV (0.5%), a wider cell (where the site was the same) by 0.01 eV (1.0%), and more held layers by 0.03 eV (2.5%), where the percentages are of those energies' mean size.", "method": "Plane-wave PAW DFT. rev-vdW-DF2 made the structures and vibrations, from starts that learned potentials proposed, and r²SCAN+rVV10, optB88-vdW and RPBE are single points on those structures. optB88-vdW is close kin to rev-vdW-DF2, so their agreement shows little, and RPBE has no dispersion, so it binds large fragments too weakly. A star marks what is adsorbed. Each fragment is alone in its cell on a clean face, where a film that grows is crowded and rough. Energies are electronic, with no zero-point energy unless they say so. The slab is Nb27Si60, with its lowest 45 atoms held, in a cell of 1.53 nm² by 22.5 Å, with a dipole correction. Its k-mesh is 2×2 shifted for structures and 3×3 shifted for energies, which are extrapolated from a Gaussian smearing of 0.2 eV. Each energy had a search for lower electronic states. rev-vdW-DF2's also tested for a magnet, and the other methods have spin only where it found one. Free molecules and solids were relaxed in rev-vdW-DF2 too, in cells and meshes of their own, and each method has one cutoff for them and the slab. Atoms count as bonded within 1.22 times the sum of their covalent radii plus 0.1 Å, and hollows of different stacking aren't told apart. Wavenumbers are with the slab held still, so by the reduced mass the stretch of a bond to one of its atoms is too low, by up to about half where that atom is much the lighter.", "search": "The learned potential PET-MAD relaxed 40 starts, which were made by docking it at random sites. It then tried 16 changes to the lowest. Another learned potential relaxed 96 more starts. DFT relaxed 5 of the proposed structures.", "known_errors": ["Against 9 binding energies of H, O and small molecules on Ru, Rh and Ir, derived from measurements, the mean absolute error was 0.33 eV (29% of the mean size) in rev-vdW-DF2, 0.49 (43%) in r²SCAN+rVV10, 0.33 (29%) in optB88-vdW and 0.29 (25%) in RPBE. In rev-vdW-DF2, all of them were too strong. RPBE's error is mostly that of NH₃ and two alkanes, which it binds too weakly or not at all. In rev-vdW-DF2, 7 differences between them of over 0.2 eV (0.61 on average) were 25% off, and 100% had the right sign. So rev-vdW-DF2 missed our pass mark (0.2 eV and 25%, with differences under 50% off and 85% right in sign). Trends between faces are barely tested. No measured case had a halogen, a precursor or a large ligand, or was on Mo or a compound.", "A random 75 early fragments were searched again, about three times as hard and from another seed. In rev-vdW-DF2 that found a state over 0.1 eV lower (3% of a mean formation energy) in 6 of them, by at most 0.8 eV. The larger ones among them had had about 50 to 65 starts on PET-MAD, where later ones have 112."], "adsorption_energy_eV": {"reaction": "CH2NH(g) → CH2NH*", "rev-vdW-DF2": -1.92, "r²SCAN+rVV10": -2.09, "optB88-vdW": -1.87, "RPBE": -1.13, "range": "0.96 eV, 55% of their mean size (0.22 eV without RPBE)", "signs": "agree"}, "formation_energy_eV": {"reaction": "CH4(g) + NH3(g) → CH2NH* + 2 H2(g)", "rev-vdW-DF2": 0.49, "r²SCAN+rVV10": 0.59, "optB88-vdW": 0.47, "RPBE": 1.33, "range": "0.86 eV, 119% of their mean size (0.12 eV without RPBE)", "signs": "agree"}, "desorption": {"about": "Whole, by detailed balance with an ideal gas, assuming that every collision sticks with no barrier, on 15 sites a nm². It may react sooner. The adsorbate's atoms vibrate harmonically on a rigid slab, with imaginary modes and those under 50 cm⁻¹ raised to that, which understates the entropy of what is loosely bound.", "°C": [200, 300, 400], "rev-vdW-DF2_zero_point_change_on_adsorbing_eV": 0.08, "free_energy_of_adsorption_at_10_Pa_eV": {"rev-vdW-DF2": [-0.55, -0.27, 0.0], "r²SCAN+rVV10": [-0.73, -0.45, -0.18], "optB88-vdW": [-0.5, -0.23, 0.04], "RPBE": [0.24, 0.51, 0.78]}, "log10_rate_constant_per_s": {"rev-vdW-DF2": [-1.7, 1.7, 4.1], "r²SCAN+rVV10": [-3.6, 0.2, 2.8], "optB88-vdW": [-1.2, 2.1, 4.4], "RPBE": [6.7, 8.6, 10.0], "range": [10.3, 8.4, 7.2], "range_without_RPBE": [2.4, 1.9, 1.6]}}, "in_rev-vdW-DF2": {"bonded": "C to 1 Si; N to 1 Nb and 1 Si", "bonds_to_the_slab_Å": {"C1–Si(s)": [2.0], "N4–Si(s)": [1.82], "N4–Nb(s)": [2.35]}, "own_bonds_Å": {"C1–H2": 1.1, "C1–H3": 1.1, "C1–N4": 1.5, "N4–H5": 1.02}, "bader_charge_e": -1.29, "bader_charges_e": {"C1": -0.28, "H2": 0.02, "H3": 0.01, "N4": -1.42, "H5": 0.38}, "work_function_eV": {"clean": 4.98, "with_it": 4.51}, "d_band_centre_of_the_bonded_atoms_when_clean_eV": 0.64, "largest_move_of_a_slab_atom_Å": 0.24, "wavenumbers_cm-1": "151 283 342 457 570 668 744 910 1098 1135 1255 1403 2890 2938 3369", "poses_and_their_eV_above_it_on_the_structures_mesh": [["C to 1 Si; N to 2 Nb", -0.01], ["C to 1 Si; N to 1 Nb and 1 Si", 0.0], ["C to 1 Nb and 1 Si; H to 1 Nb; N to 1 Nb and 1 Si", 0.03], ["C to 1 Si; N to 1 Nb and 1 Si", 0.05]], "structure_Å": "C1 0.00 0.00 1.30; H2 -0.68 -0.17 2.15; H3 0.67 0.84 1.57; N4 0.82 -1.22 1.03; H5 1.22 -1.59 1.90; Si(s) -1.12 0.48 -0.30; Nb(s) 2.41 -1.18 -0.70; Si(s) 0.00 -2.44 -0.05"}, "run_times": ["a search for a fragment's poses with the learned potential PET-MAD (92 atoms): 197 s on 16 vCPUs (AMD EPYC).", "relaxations with a learned potential, and not DFT (92 atoms): 16 s on one shared H100.", "rev-vdW-DF2 relaxation of a slab, 6 runs (87 to 92 atoms): 33 to 284 s each on 16 vCPUs (AMD EPYC, Intel Xeon).", "rev-vdW-DF2 single point on a slab, with a search for lower electronic states, 4 runs (87 to 92 atoms): 16 to 561 s each on 16 vCPUs (AMD EPYC, Intel Xeon).", "r²SCAN+rVV10 single point on a slab, with a search for lower electronic states, 2 runs (87 to 92 atoms): 126 to 134 s each on 16 vCPUs (AMD EPYC).", "optB88-vdW single point on a slab, with a search for lower electronic states, 2 runs (87 to 92 atoms): 36 to 43 s each on 16 vCPUs (AMD EPYC).", "RPBE single point on a slab, with a search for lower electronic states, 2 runs (87 to 92 atoms): 31 to 55 s each on 16 vCPUs (AMD EPYC, Intel Xeon).", "rev-vdW-DF2 force constants of an adsorbate by finite differences in the DFT code (92 atoms): 655 s on 16 vCPUs (Intel Xeon)."]}